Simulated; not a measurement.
{"formula": "Sr3AgSbO6", "space_group": "R-3c", "property": "dielectric response", "method": {"name": "r²SCAN perturbation theory, at 0 K", "program": "dft", "known_error": "In our tests against measurements, in r²SCAN, electronic permittivities under 5, in transition metals' compounds, were typically 10% off (4 crystals), and static ones under 20 were 4% off (85, mostly measured at room temperature)."}, "notes": ["The indices and the reflectance, at normal incidence, hold well below the gap and above the vibrations, and the polarisability is by Clausius and Mossotti's relation. A single permittivity is a mean over directions, and the single index and the reflectance follow from the mean electronic permittivity. The principal indices are listed lowest first, and the birefringence is their spread.", "Tensors have x along a and y in the plane of a and b, and a Born tensor is that of the atom at its site's listed position, with a row for each direction of the field.", "The listed frequencies are harmonic, at Γ and transverse, with each degenerate set given once. Stability away from Γ wasn't calculated.", "The values leave out spin–orbit coupling.", "The remaining notes are on the crystal's structure and ground state.", "r²SCAN puts Cu's and Ag's filled d levels too high, so such a compound's gap is typically 0.8 to 1.5 eV too narrow, and can close."], "structure": {"cell": {"a": 9.722, "c": 11.971}, "sites": [["Ag", "6a", 0, 0, 0.25], ["Sr", "18e", 0.348, 0, 0.25], ["Sb", "6b", 0, 0, 0], ["O", "36f", 0.0246, 0.1811, 0.4048]], "relaxed_in": "r²SCAN", "starting_structure": "a guess, made by putting other elements into another crystal's structure, and relaxing or resizing it with learned potentials"}, "values": {"static_permittivity": 13.6, "electronic_permittivity": 3.77, "ionic_permittivity": 9.82, "refractive_index": 1.94, "principal_refractive_indices": [1.913, 1.913, 2.001], "birefringence": 0.089, "reflectance_below_the_gap": 0.103, "electronic_polarisability_Å3_per_formula_unit": 18.7, "static_permittivity_tensor": [[14.1, 0, 0], [0, 14.1, 0], [0, 0, 12.5]], "electronic_permittivity_tensor": [[3.66, 0, 0], [0, 3.66, 0], [0, 0, 4.01]], "born_charges_e": [{"site": "Ag", "mean": 1.12, "tensor": [[0.68, 0, 0], [0, 0.68, 0], [0, 0, 2.01]]}, {"site": "Sr", "mean": 2.54, "tensor": [[2.52, 0, 0], [0, 2.7, 0.29], [0, 0.22, 2.41]]}, {"site": "Sb", "mean": 4.29, "tensor": [[4.0, -0.04, 0], [0.04, 4.0, 0], [0, 0, 4.88]]}, {"site": "O", "mean": -2.17, "tensor": [[-1.87, 0.24, -0.11], [0.22, -2.3, 0.22], [-0.14, 0.28, -2.35]]}], "infrared_active_frequencies_cm-1": [59, 95, 102, 134, 138, 167, 194, 212, 254, 258, 300, 333, 357, 410, 531, 538, 564], "permittivity_that_each_adds": [0.88, 0.66, 0.39, 0.45, 0.1, 1.02, 2.22, 0.77, 0.02, 0.01, 0.13, 1.32, 1.13, 0.16, 0.24, 0.1, 0.22], "other_optical_frequencies_cm-1": [51, 105, 116, 120, 124, 150, 153, 164, 165, 184, 192, 196, 209, 218, 307, 371, 378, 392, 427, 435, 505, 540, 561, 626, 630], "highest_polar_longitudinal_frequency_cm-1": 620}, "ground_state": {"method": "r²SCAN", "program": "dft", "energy_above_hull_meV_per_atom": 0, "magnetic_order": "none"}, "notes_on_the_results": {"notes": ["Of the 9.82 that the ions add to the mean permittivity, 2.22 comes from the vibration at 194 cm⁻¹ (kinetic energy 65% Sr, 23% O and 11% Sb), 1.32 from that at 333 cm⁻¹ (75% O and 24% Sb) and 1.13 from that at 357 cm⁻¹ (70% O and 28% Sb). The lowest vibration that adds 0.1 or more is at 59 cm⁻¹ (72% Ag, 11% Sb and 11% Sr), and adds 0.88. The polar vibrations' mean frequency, weighted by what each adds and taken over inverse squares, is 136 cm⁻¹.", "The lowest optical vibration's kinetic energy is 93% Ag, and the highest one's 100% O.", "The structure's symmetry forbids piezoelectricity."]}, "run_times": {"this_property": ["r²SCAN DFPT Γ-point phonons, permittivity and Born charges with their ground state (22 atoms, 54 k-points, further k-points of its own for the field's response): 75 s on 16 vCPUs (AMD EPYC)."]}}